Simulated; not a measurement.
{"material": "amorphous BNbO₄ on GaN", "family": "amorphous insulators on GaN and silicon carbide", "design": {"channel": "GaN", "host": "B", "guest": "Nb", "share": 0.5, "nitrogen": 0}, "what": "one periodic stack of amorphous BNbO₄ and GaN(0001), with two interfaces", "formula": "Ga120Nb19B19H18N120O85", "method": "Quenched from the melt with the learned potential PET-MAD, and partly relaxed in r²SCAN with the channel's inner planes held. The barriers use this stack's line-up, HSE06 edges for the channel, and dielectric-dependent PBE0 edges for the vibrating glass. The channel is two mirrored halves, whose backs are capped with hydrogen and face each other across a gap.", "check_against_measurements": {"summary": "Barriers for holes were compared with 18 photoemission values from three groups, mostly of simple oxides on GaN. A change of insulator within one group's values was 0.63 eV off, against 1.03 eV for predicting no change, but among the metal oxides alone it was hardly better than predicting no change. Barriers for electrons failed the same check (1.6 eV off, no better than no change), and oxynitrides, the interface's own dipole and the other properties are unchecked.", "properties": {"barrier for holes": {"bar": "missed, with an error in a change of 0.63 eV, where 0.5 was allowed and predicting no change gives 1.03", "least_change_taken_as_resolved": "0.65 eV"}}, "failed": {"barrier for electrons": "an error in a change of 1.63 eV, against a bar of 0.50 and 1.60 for predicting no change"}}, "known_limit": "Against 12 measured cases on GaN and SiC, ten of this method's conduction edges were within about 0.8 eV, as often high as low. MgO's was about 3 eV too low, and that of an oxide of Al and Ti 1.5 eV too high. So a change in the barrier for electrons between insulators was no better than predicting none.", "caveats": ["By our own rule, a cell is partly crystallised if its cations' strongest Bragg peak is over half a perfect crystal's. Glassy ones have 0.15 to 0.4 of it, and some lie between.", "The hybrid's gaps of these glasses can miss those of real films by about 2 eV either way. Silica's is 9.9 eV against a measured 8.9 (Afanas'ev and Stesmans, 2000), and MgO's barriers on GaN are 2.3 eV for holes and 0.1 for electrons, against a measured 1.2 and 2.8 (Supardan and colleagues, 2019)."], "quench_ps": 13.8, "partly_crystallised": false, "strongest_bragg_peak_of_the_cations": 0.187, "barriers_ev": {"electrons": 1.42, "holes": 1.439}, "r2scan_gap_at_one_k_point_ev": 2.361, "largest_force_left_ev_angstrom": 0.53, "structure_from_learned_potential": {"lattice_angstrom": [[9.567, 5.524, 0.0], [-9.567, 5.524, 0.0], [0.0, 0.0, 47.181]], "sites_fractional": [["Ga", 0.0016, 0.508, 0.5962], ["Ga", 0.1665, 0.8331, 0.594], ["Ga", 0.9994, 0.0013, 0.596], ["Ga", 0.1634, 0.3377, 0.5954], ["Ga", 0.3289, 0.6636, 0.5917], ["Ga", 0.3368, 0.1728, 0.5944], ["Ga", 0.5011, 0.5045, 0.5935], ["Ga", 0.6692, 0.8357, 0.5912], ["Ga", 0.4988, 0.0015, 0.5928], ["Ga", 0.6631, 0.3329, 0.5916], ["Ga", 0.8321, 0.6683, 0.5946], ["Ga", 0.83, 0.1779, 0.596], ["N", 0.1665, 0.6676, 0.5797], ["N", 0.3325, 0.0029, 0.5814], ["N", 0.1664, 0.17, 0.5827], ["N", 0.3324, 0.4988, 0.5806], ["N", 0.4998, 0.8338, 0.5804], ["N", 0.5002, 0.3386, 0.5799], ["N", 0.6674, 0.6703, 0.5789], ["N", 0.8343, 0.0089, 0.5828], ["N", 0.6629, 0.1661, 0.5797], ["N", 0.8303, 0.5006, 0.5813], ["N", 0.999, 0.8359, 0.5814], ["N", 0.9969, 0.3386, 0.5815], ["Ga", 0.1658, 0.6662, 0.539], ["Ga", 0.3329, 0.0002, 0.5396], ["Ga", 0.1666, 0.1674, 0.5404], ["Ga", 0.3332, 0.4992, 0.5393], ["Ga", 0.4999, 0.8332, 0.5389], ["Ga", 0.5, 0.3342, 0.539], ["Ga", 0.6669, 0.6665, 0.5386], ["Ga", 0.8344, 0.0023, 0.5401], ["Ga", 0.6669, 0.1664, 0.5389], ["Ga", 0.8337, 0.5006, 0.5398], ["Ga", 0.9995, 0.8336, 0.54], ["Ga", 0.9996, 0.3345, 0.5402], ["N", 0.0, 0.5, 0.5261], ["N", 0.1667, 0.8333, 0.5261], ["N", 0.0, 0.0, 0.5261], ["N", 0.1667, 0.3333, 0.5261], ["N", 0.3333, 0.6667, 0.5261], ["N", 0.3333, 0.1667, 0.5261], ["N", 0.5, 0.5, 0.5261], ["N", 0.6667, 0.8333, 0.5261], ["N", 0.5, 0.0, 0.5261], ["N", 0.6667, 0.3333, 0.5261], ["N", 0.8333, 0.6667, 0.5261], ["N", 0.8333, 0.1667, 0.5261], ["Ga", 0.0, 0.5, 0.4846], ["Ga", 0.1667, 0.8333, 0.4846], ["Ga", 0.0, 0.0, 0.4846], ["Ga", 0.1667, 0.3333, 0.4846], ["Ga", 0.3333, 0.6667, 0.4846], ["Ga", 0.3333, 0.1667, 0.4846], ["Ga", 0.5, 0.5, 0.4846], ["Ga", 0.6667, 0.8333, 0.4846], ["Ga", 0.5, 0.0, 0.4846], ["Ga", 0.6667, 0.3333, 0.4846], ["Ga", 0.8333, 0.6667, 0.4846], ["Ga", 0.8333, 0.1667, 0.4846], ["N", 0.1667, 0.6667, 0.471], ["N", 0.3333, 1.0, 0.471], ["N", 0.1667, 0.1667, 0.471], ["N", 0.3333, 0.5, 0.471], ["N", 0.5, 0.8333, 0.471], ["N", 0.5, 0.3333, 0.471], ["N", 0.6667, 0.6667, 0.471], ["N", 0.8333, 1.0, 0.471], ["N", 0.6667, 0.1667, 0.471], ["N", 0.8333, 0.5, 0.471], ["N", 0.0, 0.8333, 0.471], ["N", 1.0, 0.3333, 0.471], ["Ga", 0.1667, 0.6667, 0.4295], ["Ga", 0.3333, 1.0, 0.4295], ["Ga", 0.1667, 0.1667, 0.4295], ["Ga", 0.3333, 0.5, 0.4295], ["Ga", 0.5, 0.8333, 0.4295], ["Ga", 0.5, 0.3333, 0.4295], ["Ga", 0.6667, 0.6667, 0.4295], ["Ga", 0.8333, 1.0, 0.4295], ["Ga", 0.6667, 0.1667, 0.4295], ["Ga", 0.8333, 0.5, 0.4295], ["Ga", 0.0, 0.8333, 0.4295], ["Ga", 1.0, 0.3333, 0.4295], ["N", 0.0, 0.5, 0.416], ["N", 0.1667, 0.8333, 0.416], ["N", 0.0, 0.0, 0.416], ["N", 0.1667, 0.3333, 0.416], ["N", 0.3333, 0.6667, 0.416], ["N", 0.3333, 0.1667, 0.416], ["N", 0.5, 0.5, 0.416], ["N", 0.6667, 0.8333, 0.416], ["N", 0.5, 0.0, 0.416], ["N", 0.6667, 0.3333, 0.416], ["N", 0.8333, 0.6667, 0.416], ["N", 0.8333, 0.1667, 0.416], ["Ga", 0.0, 0.5, 0.3745], ["Ga", 0.1667, 0.8333, 0.3745], ["Ga", 0.0, 0.0, 0.3745], ["Ga", 0.1667, 0.3333, 0.3745], ["Ga", 0.3333, 0.6667, 0.3745], ["Ga", 0.3333, 0.1667, 0.3745], ["Ga", 0.5, 0.5, 0.3745], ["Ga", 0.6667, 0.8333, 0.3745], ["Ga", 0.5, 0.0, 0.3745], ["Ga", 0.6667, 0.3333, 0.3745], ["Ga", 0.8333, 0.6667, 0.3745], ["Ga", 0.8333, 0.1667, 0.3745], ["N", 0.1667, 0.6667, 0.3609], ["N", 0.3333, 1.0, 0.3609], ["N", 0.1667, 0.1667, 0.3609], ["N", 0.3333, 0.5, 0.3609], ["N", 0.5, 0.8333, 0.3609], ["N", 0.5, 0.3333, 0.3609], ["N", 0.6667, 0.6667, 0.3609], ["N", 0.8333, 1.0, 0.3609], ["N", 0.6667, 0.1667, 0.3609], ["N", 0.8333, 0.5, 0.3609], ["N", 0.0, 0.8333, 0.3609], ["N", 1.0, 0.3333, 0.3609], ["H", 0.3333, 1.0, 0.3393], ["H", 0.1667, 0.1667, 0.3393], ["H", 0.3333, 0.5, 0.3393], ["H", 0.5, 0.8333, 0.3393], ["H", 0.6667, 0.6667, 0.3393], ["H", 0.6667, 0.1667, 0.3393], ["H", 0.8333, 0.5, 0.3393], ["H", 0.0, 0.8333, 0.3393], ["H", 1.0, 0.3333, 0.3393], ["Ga", 0.0056, 0.5018, 0.0018], ["Ga", 0.1702, 0.8319, 0.0016], ["Ga", 0.0003, 0.9974, 0.0008], ["Ga", 0.1686, 0.3347, 0.0], ["Ga", 0.3364, 0.6672, 0.0018], ["Ga", 0.3362, 0.1678, 0.9987], ["Ga", 0.5042, 0.5034, 0.0007], ["Ga", 0.6682, 0.8374, 0.9986], ["Ga", 0.5028, 0.9999, 0.001], ["Ga", 0.6688, 0.3319, 0.0002], ["Ga", 0.8354, 0.6644, 0.0013], ["Ga", 0.8426, 0.1745, 0.9984], ["N", 0.1705, 0.6684, 0.0152], ["N", 0.3345, 0.0022, 0.0133], ["N", 0.1679, 0.1655, 0.0128], ["N", 0.3359, 0.5003, 0.014], ["N", 0.5034, 0.8342, 0.0143], ["N", 0.5024, 0.3339, 0.0134], ["N", 0.6704, 0.6709, 0.013], ["N", 0.8359, 0.0035, 0.0127], ["N", 0.6719, 0.1673, 0.0131], ["N", 0.8351, 0.4975, 0.0141], ["N", 0.003, 0.8313, 0.0139], ["N", 0.006, 0.3354, 0.0147], ["Ga", 0.1672, 0.6668, 0.0558], ["Ga", 0.3336, 0.0009, 0.0549], ["Ga", 0.1672, 0.1667, 0.0546], ["Ga", 0.3333, 0.4997, 0.0551], ["Ga", 0.5009, 0.8336, 0.0552], ["Ga", 0.5002, 0.3331, 0.0548], ["Ga", 0.667, 0.6677, 0.0547], ["Ga", 0.8333, 0.0008, 0.0544], ["Ga", 0.6681, 0.167, 0.0546], ["Ga", 0.8334, 0.4992, 0.0552], ["Ga", 0.0006, 0.833, 0.0553], ["Ga", 0.0007, 0.333, 0.0553], ["N", 0.0, 0.5, 0.0686], ["N", 0.1667, 0.8333, 0.0686], ["N", 0.0, 0.0, 0.0686], ["N", 0.1667, 0.3333, 0.0686], ["N", 0.3333, 0.6667, 0.0686], ["N", 0.3333, 0.1667, 0.0686], ["N", 0.5, 0.5, 0.0686], ["N", 0.6667, 0.8333, 0.0686], ["N", 0.5, 0.0, 0.0686], ["N", 0.6667, 0.3333, 0.0686], ["N", 0.8333, 0.6667, 0.0686], ["N", 0.8333, 0.1667, 0.0686], ["Ga", 0.0, 0.5, 0.1101], ["Ga", 0.1667, 0.8333, 0.1101], ["Ga", 0.0, 0.0, 0.1101], ["Ga", 0.1667, 0.3333, 0.1101], ["Ga", 0.3333, 0.6667, 0.1101], ["Ga", 0.3333, 0.1667, 0.1101], ["Ga", 0.5, 0.5, 0.1101], ["Ga", 0.6667, 0.8333, 0.1101], ["Ga", 0.5, 0.0, 0.1101], ["Ga", 0.6667, 0.3333, 0.1101], ["Ga", 0.8333, 0.6667, 0.1101], ["Ga", 0.8333, 0.1667, 0.1101], ["N", 0.1667, 0.6667, 0.1237], ["N", 0.3333, 1.0, 0.1237], ["N", 0.1667, 0.1667, 0.1237], ["N", 0.3333, 0.5, 0.1237], ["N", 0.5, 0.8333, 0.1237], ["N", 0.5, 0.3333, 0.1237], ["N", 0.6667, 0.6667, 0.1237], ["N", 0.8333, 1.0, 0.1237], ["N", 0.6667, 0.1667, 0.1237], ["N", 0.8333, 0.5, 0.1237], ["N", 0.0, 0.8333, 0.1237], ["N", 1.0, 0.3333, 0.1237], ["Ga", 0.1667, 0.6667, 0.1651], ["Ga", 0.3333, 1.0, 0.1651], ["Ga", 0.1667, 0.1667, 0.1651], ["Ga", 0.3333, 0.5, 0.1651], ["Ga", 0.5, 0.8333, 0.1651], ["Ga", 0.5, 0.3333, 0.1651], ["Ga", 0.6667, 0.6667, 0.1651], ["Ga", 0.8333, 1.0, 0.1651], ["Ga", 0.6667, 0.1667, 0.1651], ["Ga", 0.8333, 0.5, 0.1651], ["Ga", 0.0, 0.8333, 0.1651], ["Ga", 1.0, 0.3333, 0.1651], ["N", 0.0, 0.5, 0.1787], ["N", 0.1667, 0.8333, 0.1787], ["N", 0.0, 0.0, 0.1787], ["N", 0.1667, 0.3333, 0.1787], ["N", 0.3333, 0.6667, 0.1787], ["N", 0.3333, 0.1667, 0.1787], ["N", 0.5, 0.5, 0.1787], ["N", 0.6667, 0.8333, 0.1787], ["N", 0.5, 0.0, 0.1787], ["N", 0.6667, 0.3333, 0.1787], ["N", 0.8333, 0.6667, 0.1787], ["N", 0.8333, 0.1667, 0.1787], ["Ga", 0.0, 0.5, 0.2202], ["Ga", 0.1667, 0.8333, 0.2202], ["Ga", 0.0, 0.0, 0.2202], ["Ga", 0.1667, 0.3333, 0.2202], ["Ga", 0.3333, 0.6667, 0.2202], ["Ga", 0.3333, 0.1667, 0.2202], ["Ga", 0.5, 0.5, 0.2202], ["Ga", 0.6667, 0.8333, 0.2202], ["Ga", 0.5, 0.0, 0.2202], ["Ga", 0.6667, 0.3333, 0.2202], ["Ga", 0.8333, 0.6667, 0.2202], ["Ga", 0.8333, 0.1667, 0.2202], ["N", 0.1667, 0.6667, 0.2338], ["N", 0.3333, 1.0, 0.2338], ["N", 0.1667, 0.1667, 0.2338], ["N", 0.3333, 0.5, 0.2338], ["N", 0.5, 0.8333, 0.2338], ["N", 0.5, 0.3333, 0.2338], ["N", 0.6667, 0.6667, 0.2338], ["N", 0.8333, 1.0, 0.2338], ["N", 0.6667, 0.1667, 0.2338], ["N", 0.8333, 0.5, 0.2338], ["N", 0.0, 0.8333, 0.2338], ["N", 1.0, 0.3333, 0.2338], ["H", 0.3333, 1.0, 0.2554], ["H", 0.1667, 0.1667, 0.2554], ["H", 0.3333, 0.5, 0.2554], ["H", 0.5, 0.8333, 0.2554], ["H", 0.6667, 0.6667, 0.2554], ["H", 0.6667, 0.1667, 0.2554], ["H", 0.8333, 0.5, 0.2554], ["H", 0.0, 0.8333, 0.2554], ["H", 1.0, 0.3333, 0.2554], ["O", 0.9648, 0.7191, 0.7576], ["O", 0.4522, 0.7927, 0.7363], ["O", 0.152, 0.7241, 0.8109], ["O", 0.449, 0.6687, 0.9033], ["O", 0.6727, 0.3402, 0.9609], ["O", 0.152, 0.3941, 0.8241], ["B", 0.2257, 0.0131, 0.7151], ["O", 0.2376, 0.6398, 0.8638], ["O", 0.7238, 0.9947, 0.8659], ["O", 0.5834, 0.3807, 0.9204], ["B", 0.0227, 0.3031, 0.8339], ["O", 0.181, 0.8685, 0.7206], ["Nb", 0.9503, 0.8977, 0.9261], ["O", 0.6179, 0.9774, 0.9257], ["O", 0.4565, 0.3531, 0.8005], ["B", 0.7257, 0.2537, 0.6474], ["B", 0.6615, 0.6675, 0.6342], ["O", 0.1589, 0.815, 0.632], ["B", 0.684, 0.9089, 0.9351], ["Nb", 0.7818, 0.7363, 0.7526], ["Nb", 0.7657, 0.2724, 0.7952], ["O", 0.7922, 0.6916, 0.6316], ["O", 0.4924, 0.4992, 0.9614], ["O", 0.4327, 0.8165, 0.8178], ["O", 0.1354, 0.4535, 0.679], ["O", 0.1825, 0.0086, 0.795], ["O", 0.1537, 0.3973, 0.6309], ["O", 0.4593, 0.8096, 0.6867], ["O", 0.6459, 0.0132, 0.7232], ["B", 0.1483, 0.3734, 0.6589], ["O", 0.9704, 0.9638, 0.8595], ["O", 0.264, 0.7684, 0.922], ["O", 0.9945, 0.0119, 0.6349], ["O", 0.3396, 0.193, 0.9592], ["O", 0.8924, 0.0416, 0.6947], ["O", 0.6276, 0.1323, 0.8206], ["Nb", 0.7702, 0.5389, 0.9299], ["O", 0.9781, 0.0344, 0.8064], ["B", 0.5932, 0.881, 0.7342], ["B", 0.5578, 0.0431, 0.9389], ["O", 0.7981, 0.1904, 0.765], ["O", 0.8778, 0.4619, 0.9182], ["O", 0.4857, 0.9993, 0.9632], ["B", 0.6132, 0.2764, 0.6899], ["O", 0.6476, 0.7956, 0.6339], ["Nb", 0.1177, 0.0945, 0.7708], ["O", 0.6188, 0.2954, 0.7812], ["O", 0.3395, 0.6819, 0.963], ["O", 0.0179, 0.7088, 0.6712], ["Nb", 0.8981, 0.0857, 0.8842], ["Nb", 0.5977, 0.9662, 0.8359], ["O", 0.0408, 0.0681, 0.9086], ["B", 0.2728, 0.4291, 0.7649], ["O", 0.4282, 0.2553, 0.7536], ["Nb", 0.289, 0.7993, 0.8434], ["O", 0.1876, 0.3403, 0.9603], ["O", 0.9854, 0.9541, 0.9625], ["B", 0.5962, 0.2804, 0.9365], ["O", 0.8145, 0.806, 0.7912], ["B", 0.5007, 0.2612, 0.6457], ["O", 0.812, 0.2233, 0.6334], ["O", 0.6289, 0.2831, 0.6315], ["B", 0.5034, 0.3079, 0.7785], ["Nb", 0.0079, 0.7213, 0.7101], ["O", 0.6011, 0.2785, 0.7184], ["B", 0.8376, 0.9278, 0.8035], ["Nb", 0.9813, 0.3741, 0.9347], ["Nb", 0.0286, 0.6248, 0.7822], ["O", 0.3725, 0.0981, 0.7145], ["Nb", 0.3111, 0.5337, 0.8869], ["O", 0.1408, 0.4583, 0.9112], ["O", 0.3445, 0.6839, 0.6313], ["O", 0.2432, 0.676, 0.7097], ["O", 0.38, 0.2086, 0.632], ["O", 0.8683, 0.4788, 0.7968], ["O", 0.6736, 0.8466, 0.9602], ["O", 0.158, 0.2595, 0.6689], ["O", 0.9681, 0.5354, 0.7159], ["O", 0.9896, 0.5661, 0.6317], ["O", 0.6537, 0.5658, 0.7541], ["B", 0.3799, 0.7596, 0.7119], ["O", 0.1633, 0.0638, 0.7357], ["O", 0.1604, 0.014, 0.6869], ["O", 0.326, 0.3748, 0.9044], ["O", 0.8834, 0.2212, 0.9609], ["O", 0.0077, 0.226, 0.8574], ["O", 0.8862, 0.2133, 0.9062], ["O", 0.3555, 0.5201, 0.7849], ["O", 0.202, 0.2895, 0.7759], ["O", 0.6877, 0.8427, 0.7414], ["O", 0.714, 0.257, 0.6762], ["O", 0.0991, 0.8545, 0.9185], ["Nb", 0.1101, 0.4816, 0.7185], ["O", 0.9358, 0.0423, 0.7539], ["B", 0.2813, 0.7435, 0.9503], ["O", 0.8623, 0.7606, 0.7132], ["Nb", 0.0434, 0.0689, 0.6721], ["O", 0.54, 0.5453, 0.6318], ["O", 0.1027, 0.5432, 0.7609], ["O", 0.7292, 0.9443, 0.8112], ["O", 0.1956, 0.8041, 0.962], ["O", 0.9628, 0.2859, 0.7203], ["Nb", 0.843, 0.1042, 0.7308], ["B", 0.4656, 0.2104, 0.7295], ["B", 0.0574, 0.6947, 0.6441], ["O", 0.5647, 0.1572, 0.925], ["O", 0.8389, 0.6437, 0.9627], ["O", 0.7837, 0.9153, 0.9157], ["O", 0.5188, 0.9829, 0.6323], ["O", 0.8221, 0.696, 0.9089], ["O", 0.4511, 0.9382, 0.8625], ["B", 0.1784, 0.8171, 0.9318], ["O", 0.2408, 0.2121, 0.8372], ["O", 0.2475, 0.4489, 0.7376], ["Nb", 0.1203, 0.0213, 0.836], ["O", 0.2008, 0.9166, 0.8491], ["Nb", 0.3453, 0.3508, 0.9427], ["Nb", 0.3305, 0.404, 0.8189], ["Nb", 0.4935, 0.8216, 0.6484], ["O", 0.9084, 0.287, 0.8202], ["O", 0.0348, 0.5057, 0.9637], ["O", 0.4033, 0.5119, 0.8506], ["O", 0.5176, 0.2909, 0.6735]]}, "structure_after_r2scan": {"lattice_angstrom": [[9.567, 5.524, 0.0], [-9.567, 5.524, 0.0], [0.0, 0.0, 47.181]], "sites_fractional": [["Ga", 0.0004, 0.5046, 0.5954], ["Ga", 0.1631, 0.8291, 0.5946], ["Ga", 0.9995, 0.999, 0.5956], ["Ga", 0.1642, 0.3341, 0.5957], ["Ga", 0.3304, 0.6637, 0.5922], ["Ga", 0.335, 0.1697, 0.5944], ["Ga", 0.4996, 0.5022, 0.5942], ["Ga", 0.6653, 0.8337, 0.5937], ["Ga", 0.4973, 0.9982, 0.5938], ["Ga", 0.6619, 0.3308, 0.5928], ["Ga", 0.8295, 0.6682, 0.5952], ["Ga", 0.8291, 0.1748, 0.5964], ["N", 0.1668, 0.6658, 0.5797], ["N", 0.3308, 0.9991, 0.5819], ["N", 0.1661, 0.1675, 0.5821], ["N", 0.3317, 0.4976, 0.5809], ["N", 0.4999, 0.8336, 0.5804], ["N", 0.4998, 0.3369, 0.5803], ["N", 0.665, 0.67, 0.5795], ["N", 0.8319, 0.0054, 0.5835], ["N", 0.6614, 0.1643, 0.5802], ["N", 0.8285, 0.4997, 0.5817], ["N", 0.9971, 0.8326, 0.5812], ["N", 0.9973, 0.3355, 0.5819], ["Ga", 0.1663, 0.6664, 0.5391], ["Ga", 0.3327, 0.9997, 0.54], ["Ga", 0.1666, 0.1671, 0.5403], ["Ga", 0.3332, 0.4992, 0.5396], ["Ga", 0.5003, 0.8335, 0.5392], ["Ga", 0.5002, 0.3342, 0.5393], ["Ga", 0.6666, 0.6669, 0.5391], ["Ga", 0.8334, 0.0013, 0.5405], ["Ga", 0.6664, 0.1662, 0.5393], ["Ga", 0.833, 0.5005, 0.54], ["Ga", 0.9993, 0.833, 0.54], ["Ga", 0.9998, 0.334, 0.5404], ["N", 0.0, 0.5, 0.5261], ["N", 0.1667, 0.8333, 0.5261], ["N", 0.0, 0.0, 0.5261], ["N", 0.1667, 0.3333, 0.5261], ["N", 0.3333, 0.6667, 0.5261], ["N", 0.3333, 0.1667, 0.5261], ["N", 0.5, 0.5, 0.5261], ["N", 0.6667, 0.8333, 0.5261], ["N", 0.5, 0.0, 0.5261], ["N", 0.6667, 0.3333, 0.5261], ["N", 0.8333, 0.6667, 0.5261], ["N", 0.8333, 0.1667, 0.5261], ["Ga", 0.0, 0.5, 0.4846], ["Ga", 0.1667, 0.8333, 0.4846], ["Ga", 0.0, 0.0, 0.4846], ["Ga", 0.1667, 0.3333, 0.4846], ["Ga", 0.3333, 0.6667, 0.4846], ["Ga", 0.3333, 0.1667, 0.4846], ["Ga", 0.5, 0.5, 0.4846], ["Ga", 0.6667, 0.8333, 0.4846], ["Ga", 0.5, 0.0, 0.4846], ["Ga", 0.6667, 0.3333, 0.4846], ["Ga", 0.8333, 0.6667, 0.4846], ["Ga", 0.8333, 0.1667, 0.4846], ["N", 0.1667, 0.6667, 0.471], ["N", 0.3333, 1.0, 0.471], ["N", 0.1667, 0.1667, 0.471], ["N", 0.3333, 0.5, 0.471], ["N", 0.5, 0.8333, 0.471], ["N", 0.5, 0.3333, 0.471], ["N", 0.6667, 0.6667, 0.471], ["N", 0.8333, 1.0, 0.471], ["N", 0.6667, 0.1667, 0.471], ["N", 0.8333, 0.5, 0.471], ["N", 0.0, 0.8333, 0.471], ["N", 1.0, 0.3333, 0.471], ["Ga", 0.1667, 0.6667, 0.4295], ["Ga", 0.3333, 1.0, 0.4295], ["Ga", 0.1667, 0.1667, 0.4295], ["Ga", 0.3333, 0.5, 0.4295], ["Ga", 0.5, 0.8333, 0.4295], ["Ga", 0.5, 0.3333, 0.4295], ["Ga", 0.6667, 0.6667, 0.4295], ["Ga", 0.8333, 1.0, 0.4295], ["Ga", 0.6667, 0.1667, 0.4295], ["Ga", 0.8333, 0.5, 0.4295], ["Ga", 0.0, 0.8333, 0.4295], ["Ga", 1.0, 0.3333, 0.4295], ["N", 0.0, 0.5, 0.416], ["N", 0.1667, 0.8333, 0.416], ["N", 0.0, 0.0, 0.416], ["N", 0.1667, 0.3333, 0.416], ["N", 0.3333, 0.6667, 0.416], ["N", 0.3333, 0.1667, 0.416], ["N", 0.5, 0.5, 0.416], ["N", 0.6667, 0.8333, 0.416], ["N", 0.5, 0.0, 0.416], ["N", 0.6667, 0.3333, 0.416], ["N", 0.8333, 0.6667, 0.416], ["N", 0.8333, 0.1667, 0.416], ["Ga", 0.0, 0.5, 0.3745], ["Ga", 0.1667, 0.8333, 0.3745], ["Ga", 0.0, 0.0, 0.3745], ["Ga", 0.1667, 0.3333, 0.3745], ["Ga", 0.3333, 0.6667, 0.3745], ["Ga", 0.3333, 0.1667, 0.3745], ["Ga", 0.5, 0.5, 0.3745], ["Ga", 0.6667, 0.8333, 0.3745], ["Ga", 0.5, 0.0, 0.3745], ["Ga", 0.6667, 0.3333, 0.3745], ["Ga", 0.8333, 0.6667, 0.3745], ["Ga", 0.8333, 0.1667, 0.3745], ["N", 0.1667, 0.6667, 0.3609], ["N", 0.3333, 1.0, 0.3609], ["N", 0.1667, 0.1667, 0.3609], ["N", 0.3333, 0.5, 0.3609], ["N", 0.5, 0.8333, 0.3609], ["N", 0.5, 0.3333, 0.3609], ["N", 0.6667, 0.6667, 0.3609], ["N", 0.8333, 1.0, 0.3609], ["N", 0.6667, 0.1667, 0.3609], ["N", 0.8333, 0.5, 0.3609], ["N", 0.0, 0.8333, 0.3609], ["N", 1.0, 0.3333, 0.3609], ["H", 0.3333, 1.0, 0.3393], ["H", 0.1667, 0.1667, 0.3393], ["H", 0.3333, 0.5, 0.3393], ["H", 0.5, 0.8333, 0.3393], ["H", 0.6667, 0.6667, 0.3393], ["H", 0.6667, 0.1667, 0.3393], ["H", 0.8333, 0.5, 0.3393], ["H", 0.0, 0.8333, 0.3393], ["H", 1.0, 0.3333, 0.3393], ["Ga", 0.0033, 0.4991, 0.0008], ["Ga", 0.169, 0.8309, 0.0014], ["Ga", 0.9984, 0.9959, 0.0002], ["Ga", 0.1712, 0.3346, 0.0002], ["Ga", 0.3353, 0.6668, 0.0013], ["Ga", 0.3354, 0.1664, 0.9992], ["Ga", 0.5052, 0.5037, 0.0], ["Ga", 0.6668, 0.8359, 0.9991], ["Ga", 0.5012, 0.9986, 0.0012], ["Ga", 0.6667, 0.3304, 0.9998], ["Ga", 0.8343, 0.6627, 0.0017], ["Ga", 0.841, 0.1725, 0.9979], ["N", 0.1678, 0.6659, 0.0147], ["N", 0.333, 0.0004, 0.0137], ["N", 0.1664, 0.1633, 0.0128], ["N", 0.3379, 0.5016, 0.0139], ["N", 0.5015, 0.8329, 0.0144], ["N", 0.5017, 0.3336, 0.0135], ["N", 0.6704, 0.6704, 0.0133], ["N", 0.835, 0.0026, 0.0126], ["N", 0.6711, 0.1663, 0.0129], ["N", 0.8339, 0.495, 0.0141], ["N", 0.0021, 0.8308, 0.0137], ["N", 0.0059, 0.3339, 0.014], ["Ga", 0.1667, 0.6662, 0.0555], ["Ga", 0.3333, 0.0006, 0.055], ["Ga", 0.1667, 0.1663, 0.0545], ["Ga", 0.334, 0.5002, 0.055], ["Ga", 0.5004, 0.8332, 0.0552], ["Ga", 0.5003, 0.3334, 0.0547], ["Ga", 0.6667, 0.6674, 0.0548], ["Ga", 0.8332, 0.0008, 0.0543], ["Ga", 0.668, 0.167, 0.0545], ["Ga", 0.8333, 0.4987, 0.0551], ["Ga", 0.0005, 0.8331, 0.0552], ["Ga", 0.0006, 0.333, 0.0549], ["N", 0.0, 0.5, 0.0686], ["N", 0.1667, 0.8333, 0.0686], ["N", 0.0, 0.0, 0.0686], ["N", 0.1667, 0.3333, 0.0686], ["N", 0.3333, 0.6667, 0.0686], ["N", 0.3333, 0.1667, 0.0686], ["N", 0.5, 0.5, 0.0686], ["N", 0.6667, 0.8333, 0.0686], ["N", 0.5, 0.0, 0.0686], ["N", 0.6667, 0.3333, 0.0686], ["N", 0.8333, 0.6667, 0.0686], ["N", 0.8333, 0.1667, 0.0686], ["Ga", 0.0, 0.5, 0.1101], ["Ga", 0.1667, 0.8333, 0.1101], ["Ga", 0.0, 0.0, 0.1101], ["Ga", 0.1667, 0.3333, 0.1101], ["Ga", 0.3333, 0.6667, 0.1101], ["Ga", 0.3333, 0.1667, 0.1101], ["Ga", 0.5, 0.5, 0.1101], ["Ga", 0.6667, 0.8333, 0.1101], ["Ga", 0.5, 0.0, 0.1101], ["Ga", 0.6667, 0.3333, 0.1101], ["Ga", 0.8333, 0.6667, 0.1101], ["Ga", 0.8333, 0.1667, 0.1101], ["N", 0.1667, 0.6667, 0.1237], ["N", 0.3333, 1.0, 0.1237], ["N", 0.1667, 0.1667, 0.1237], ["N", 0.3333, 0.5, 0.1237], ["N", 0.5, 0.8333, 0.1237], ["N", 0.5, 0.3333, 0.1237], ["N", 0.6667, 0.6667, 0.1237], ["N", 0.8333, 1.0, 0.1237], ["N", 0.6667, 0.1667, 0.1237], ["N", 0.8333, 0.5, 0.1237], ["N", 0.0, 0.8333, 0.1237], ["N", 1.0, 0.3333, 0.1237], ["Ga", 0.1667, 0.6667, 0.1651], ["Ga", 0.3333, 1.0, 0.1651], ["Ga", 0.1667, 0.1667, 0.1651], ["Ga", 0.3333, 0.5, 0.1651], ["Ga", 0.5, 0.8333, 0.1651], ["Ga", 0.5, 0.3333, 0.1651], ["Ga", 0.6667, 0.6667, 0.1651], ["Ga", 0.8333, 1.0, 0.1651], ["Ga", 0.6667, 0.1667, 0.1651], ["Ga", 0.8333, 0.5, 0.1651], ["Ga", 0.0, 0.8333, 0.1651], ["Ga", 1.0, 0.3333, 0.1651], ["N", 0.0, 0.5, 0.1787], ["N", 0.1667, 0.8333, 0.1787], ["N", 0.0, 0.0, 0.1787], ["N", 0.1667, 0.3333, 0.1787], ["N", 0.3333, 0.6667, 0.1787], ["N", 0.3333, 0.1667, 0.1787], ["N", 0.5, 0.5, 0.1787], ["N", 0.6667, 0.8333, 0.1787], ["N", 0.5, 0.0, 0.1787], ["N", 0.6667, 0.3333, 0.1787], ["N", 0.8333, 0.6667, 0.1787], ["N", 0.8333, 0.1667, 0.1787], ["Ga", 0.0, 0.5, 0.2202], ["Ga", 0.1667, 0.8333, 0.2202], ["Ga", 0.0, 0.0, 0.2202], ["Ga", 0.1667, 0.3333, 0.2202], ["Ga", 0.3333, 0.6667, 0.2202], ["Ga", 0.3333, 0.1667, 0.2202], ["Ga", 0.5, 0.5, 0.2202], ["Ga", 0.6667, 0.8333, 0.2202], ["Ga", 0.5, 0.0, 0.2202], ["Ga", 0.6667, 0.3333, 0.2202], ["Ga", 0.8333, 0.6667, 0.2202], ["Ga", 0.8333, 0.1667, 0.2202], ["N", 0.1667, 0.6667, 0.2338], ["N", 0.3333, 1.0, 0.2338], ["N", 0.1667, 0.1667, 0.2338], ["N", 0.3333, 0.5, 0.2338], ["N", 0.5, 0.8333, 0.2338], ["N", 0.5, 0.3333, 0.2338], ["N", 0.6667, 0.6667, 0.2338], ["N", 0.8333, 1.0, 0.2338], ["N", 0.6667, 0.1667, 0.2338], ["N", 0.8333, 0.5, 0.2338], ["N", 0.0, 0.8333, 0.2338], ["N", 1.0, 0.3333, 0.2338], ["H", 0.3333, 1.0, 0.2554], ["H", 0.1667, 0.1667, 0.2554], ["H", 0.3333, 0.5, 0.2554], ["H", 0.5, 0.8333, 0.2554], ["H", 0.6667, 0.6667, 0.2554], ["H", 0.6667, 0.1667, 0.2554], ["H", 0.8333, 0.5, 0.2554], ["H", 0.0, 0.8333, 0.2554], ["H", 1.0, 0.3333, 0.2554], ["O", 0.9197, 0.6342, 0.7581], ["O", 0.4307, 0.7008, 0.7213], ["O", 0.1228, 0.6623, 0.808], ["O", 0.4185, 0.6307, 0.902], ["O", 0.6645, 0.33, 0.9604], ["O", 0.1167, 0.3484, 0.8213], ["B", 0.205, 0.9704, 0.7152], ["O", 0.2009, 0.5972, 0.8641], ["O", 0.6847, 0.9543, 0.8664], ["O", 0.5619, 0.365, 0.9211], ["B", 0.9841, 0.2448, 0.8258], ["O", 0.1442, 0.8297, 0.7255], ["Nb", 0.9441, 0.9008, 0.9248], ["O", 0.594, 0.9572, 0.9255], ["O", 0.4304, 0.3084, 0.8006], ["B", 0.7169, 0.2382, 0.6481], ["B", 0.6566, 0.6668, 0.6354], ["O", 0.1474, 0.7998, 0.6322], ["B", 0.6668, 0.8962, 0.9356], ["Nb", 0.7474, 0.6641, 0.7491], ["Nb", 0.7278, 0.1971, 0.7883], ["O", 0.789, 0.6936, 0.6321], ["O", 0.511, 0.5008, 0.9606], ["O", 0.3988, 0.7504, 0.8183], ["O", 0.1316, 0.4247, 0.6797], ["O", 0.1674, 0.9774, 0.7922], ["O", 0.1667, 0.3707, 0.6329], ["O", 0.3556, 0.7849, 0.6833], ["O", 0.6219, 0.9203, 0.7041], ["B", 0.1517, 0.3436, 0.6607], ["O", 0.9494, 0.9403, 0.862], ["O", 0.2491, 0.7594, 0.9216], ["O", 0.0042, 0.9999, 0.6341], ["O", 0.343, 0.1875, 0.9598], ["O", 0.8909, 0.9851, 0.6934], ["O", 0.5981, 0.0646, 0.8141], ["Nb", 0.7484, 0.5349, 0.9311], ["O", 0.938, 0.9444, 0.8051], ["B", 0.5685, 0.7978, 0.72], ["B", 0.5416, 0.0299, 0.9388], ["O", 0.7234, 0.0994, 0.755], ["O", 0.8554, 0.4593, 0.918], ["O", 0.4744, 0.9918, 0.9637], ["B", 0.5948, 0.2409, 0.691], ["O", 0.6362, 0.7896, 0.6366], ["Nb", 0.0889, 0.0447, 0.7682], ["O", 0.5943, 0.2511, 0.7805], ["O", 0.3276, 0.6759, 0.9626], ["O", 0.0279, 0.6783, 0.6728], ["Nb", 0.8617, 0.0664, 0.8832], ["Nb", 0.563, 0.9055, 0.8344], ["O", 0.0192, 0.071, 0.9078], ["B", 0.24, 0.3749, 0.7638], ["O", 0.4021, 0.2094, 0.7538], ["Nb", 0.2512, 0.7481, 0.8414], ["O", 0.2114, 0.3453, 0.9619], ["O", 0.9738, 0.9492, 0.9619], ["B", 0.5828, 0.2682, 0.9365], ["O", 0.7579, 0.7301, 0.7871], ["B", 0.4938, 0.2473, 0.6466], ["O", 0.8052, 0.2115, 0.6339], ["O", 0.6261, 0.2782, 0.6328], ["B", 0.4772, 0.263, 0.7786], ["Nb", 0.996, 0.6642, 0.7111], ["O", 0.5788, 0.2324, 0.7194], ["B", 0.7942, 0.849, 0.8021], ["Nb", 0.9511, 0.3603, 0.9329], ["Nb", 0.9866, 0.5441, 0.7829], ["O", 0.3529, 0.0456, 0.7166], ["Nb", 0.2811, 0.4927, 0.8859], ["O", 0.1121, 0.4242, 0.9115], ["O", 0.3546, 0.6869, 0.6314], ["O", 0.1904, 0.6276, 0.7167], ["O", 0.3761, 0.2007, 0.6321], ["O", 0.8367, 0.3996, 0.8007], ["O", 0.6588, 0.8384, 0.961], ["O", 0.1555, 0.2297, 0.6723], ["O", 0.93, 0.467, 0.7147], ["O", 0.9939, 0.5463, 0.6321], ["O", 0.6114, 0.4978, 0.749], ["B", 0.3226, 0.7048, 0.7078], ["O", 0.1413, 0.0388, 0.7318], ["O", 0.1605, 0.9698, 0.6851], ["O", 0.3043, 0.3446, 0.9048], ["O", 0.8739, 0.2093, 0.9596], ["O", 0.949, 0.1874, 0.8523], ["O", 0.8488, 0.1975, 0.9037], ["O", 0.3247, 0.4682, 0.7833], ["O", 0.1677, 0.2375, 0.7758], ["O", 0.6683, 0.7872, 0.7348], ["O", 0.6978, 0.227, 0.6769], ["O", 0.0968, 0.862, 0.9188], ["Nb", 0.0696, 0.4131, 0.7183], ["O", 0.8991, 0.9861, 0.7533], ["B", 0.268, 0.7359, 0.9497], ["O", 0.8425, 0.6916, 0.7116], ["Nb", 0.05, 0.0363, 0.6718], ["O", 0.5392, 0.5404, 0.6324], ["O", 0.043, 0.447, 0.7611], ["O", 0.6954, 0.8717, 0.8134], ["O", 0.1857, 0.7996, 0.9618], ["O", 0.9317, 0.2169, 0.7179], ["Nb", 0.8051, 0.0294, 0.7264], ["B", 0.4427, 0.1633, 0.7304], ["B", 0.0589, 0.6746, 0.6446], ["O", 0.5525, 0.1454, 0.9249], ["O", 0.8323, 0.6328, 0.9635], ["O", 0.7676, 0.9056, 0.9164], ["O", 0.5102, 0.9755, 0.6338], ["O", 0.81, 0.6956, 0.9108], ["O", 0.4148, 0.8973, 0.8585], ["B", 0.17, 0.8152, 0.9316], ["O", 0.2007, 0.1643, 0.8352], ["O", 0.2158, 0.3922, 0.7365], ["Nb", 0.0799, 0.9708, 0.8354], ["O", 0.1515, 0.8555, 0.8465], ["Nb", 0.3572, 0.3465, 0.9423], ["Nb", 0.2958, 0.3536, 0.8177], ["Nb", 0.4813, 0.8221, 0.6535], ["O", 0.8853, 0.1954, 0.8049], ["O", 0.0186, 0.4913, 0.9624], ["O", 0.3637, 0.4633, 0.8498], ["O", 0.5016, 0.2607, 0.675]]}, "definitions": "The barrier for holes is the channel's valence edge less the insulator's, and that for electrons is the insulator's conduction edge less the channel's. By our own rule, the glass's valence edge passes over one filled level for every 20 anions, which in oxides usually puts it 0.2 to 0.7 eV under the highest, and with nitrogen can put it further. Its conduction edge passes over up to as many empty levels that are spread over fewer than ten atoms.", "run_times": ["r²SCAN and HSE06 on the channel's crystal (4 atoms): 11 s on 16 vCPUs (Intel Xeon).", "melt, quench and vibrations of the glass with PET-MAD, 6 runs (108 atoms): 1,906 to 2,306 s each on 4 vCPUs (AMD EPYC).", "r²SCAN relaxation of the glass in the DFT code, 6 runs (108 atoms): 277 to 721 s each on 16 vCPUs (AMD EPYC, Intel Xeon).", "levels of the glass in the DFT code, once with HSE06 and twice with dielectric-dependent PBE0, 6 runs (108 atoms): 418 to 646 s each on 16 vCPUs (AMD EPYC, Intel Xeon).", "melt and quench of the insulator on the channel with PET-MAD, 10 runs (291 atoms): 758 to 3,425 s each on 16 vCPUs (AMD EPYC, Intel Xeon).", "r²SCAN relaxation of the stack in the DFT code, 10 runs (381 atoms): 578 to 895 s each on 16 vCPUs (Intel Xeon)."]}